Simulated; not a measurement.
{"formula": "CuIn2AsS2", "space_group": "I-4m2", "property": "electronic permittivity and Born charges", "method": {"name": "HSE06 perturbation theory, with the ions held, on the structure from r²SCAN", "program": "dft", "known_error": "In our tests of HSE06 on 19 crystals without moments, the electronic permittivity was typically 2% from the measured one, and at worst 35% too low."}, "notes": ["HSE06, or a U, can also open a gap in a crystal that is really a metal, and an insulator's response then doesn't apply to it.", "The indices and the reflectance, at normal incidence, hold well below the gap and above the vibrations, and the polarisability is by Clausius and Mossotti's relation. A single permittivity is a mean over directions, and the single index and the reflectance follow from the mean electronic permittivity. The principal indices are listed lowest first, and the birefringence is their spread.", "Tensors have x along a and y in the plane of a and b, and a Born tensor is that of the atom at its site's listed position, with a row for each direction of the field.", "The structure's stability wasn't tested in HSE06.", "The remaining notes are on the crystal's structure and ground state.", "r²SCAN puts Cu's and Ag's filled d levels too high, so such a compound's gap is typically 0.6 to 1.1 eV too narrow, and can close."], "caution": "Some of these results are doubtful; see the notes after them.", "values": {"electronic_permittivity": 8.56, "refractive_index": 2.93, "principal_refractive_indices": [2.918, 2.93, 2.93], "birefringence": 0.012, "reflectance_below_the_gap": 0.241, "electronic_polarisability_Å3_per_formula_unit": 24.1, "electronic_permittivity_tensor": [[8.58, 0, 0], [0, 8.58, 0], [0, 0, 8.51]], "born_charges_e": [{"site": "Cu", "mean": 1.03, "tensor": [[1.03, 0, 0], [0, 1.03, 0], [0, 0, 1.02]]}, {"site": "In", "mean": 2.75, "tensor": [[2.79, 0, 0], [0, 2.84, 0], [0, 0, 2.62]]}, {"site": "As", "mean": -2.12, "tensor": [[-2.1, 0, 0], [0, -2.1, 0], [0, 0, -2.15]]}, {"site": "S", "mean": -2.2, "tensor": [[-1.54, 0, 0], [0, -3.02, 0], [0, 0, -2.06]]}]}, "structure": {"cell": {"a": 4.098, "c": 16.815}, "sites": [["Cu", "2a", 0, 0, 0], ["In", "4e", 0, 0, 0.345], ["As", "2c", 0, 0.5, 0.25], ["S", "4f", 0, 0.5, 0.5676]], "relaxed_in": "r²SCAN", "starting_structure": "a calculated one, made by putting other elements into a structure from the Materials Project or the Crystallography Open Database and relaxing it with the learned potential PET-OMat"}, "ground_state": {"method": "r²SCAN", "program": "dft", "energy_above_hull_meV_per_atom": 34, "magnetic_order": "none"}, "notes_on_the_results": {"notes": ["The crystal has no gap in r²SCAN, and a separate run found one of 0.64 eV in HSE06.", "Where the gap without exact exchange is narrow or closed, as it is here, HSE06's electronic permittivity can be far off."]}, "run_times": {"this_property": ["HSE06 single point (6 atoms, 64 k-points): 12 s on 16 vCPUs (AMD EPYC).", "HSE06 DFPT permittivity and Born charges with their ground state (6 atoms, 64 k-points): 15 min on 16 vCPUs (AMD EPYC).", "HSE06 DFPT permittivity and Born charges with their ground state (6 atoms, 243 k-points, 864-point non-uniform k-mesh for the field's response in a reduced basis, 18-point k-mesh for the exact exchange in that response): 15 min on 32 vCPUs (Intel Xeon).", "Together these used 12 vCPU-hours."]}}